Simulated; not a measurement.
{"formula": "C24H24Cl6Sb", "space_group": "P-1", "property": "Mössbauer parameters", "of": {"nucleus": "121Sb"}, "method": {"name": "r²SCAN+rVV10", "program": "dft", "known_error": "In our tests its isomer shifts missed 16 measured ones by 0.5 mm/s on average, and its quadrupole couplings missed 83 measured ones of various elements, three of them Sb's, by 10% in the median."}, "notes": ["The parameters are for atoms at rest. Velocities are for the γ ray of 37.13 keV. The coupling is eQVzz, for the ground level's tabulated quadrupole moment Q of −543 mb (Stone, IAEA, INDC(NDS)-0833, 2021).", "The isomer shift is against InSb, from the density at the nucleus by a straight line that is fitted to the measured shifts of 16 sites. In our tests that line put InSb itself at +0.47 mm/s, and not at zero. How well it ranks similar crystals hasn't been tested.", "Spin–orbit coupling is left out, which can move the gradients at and beside Sb. In our tests it moved some heavy elements' by next to nothing, and Bi's in Bi₂Se₃ by over half.", "Where the asymmetry is near 1, the signs and Vzz's axis say little."], "values": {"sites": {"Sb": {"isomer_shift_mm_per_s": 4.8, "quadrupole_coupling_mm_per_s": 0.63, "Vzz_1e21_V_per_m2": 1.43, "asymmetry": 1.0}}}, "structure": {"cell": {"a": 6.679, "b": 9.69, "c": 10.132, "alpha": 86.68, "beta": 73.48, "gamma": 73.71}, "sites": [["C", "2i", 0.0214, 0.4283, 0.5252], ["C", "2i", 0.0313, 0.5922, 0.331], ["C", "2i", 0.1156, 0.3097, 0.4306], ["C", "2i", 0.1196, 0.4755, 0.2407], ["C", "2i", 0.1609, 0.336, 0.2897], ["C", "2i", 0.1648, 0.1585, 0.4787], ["C", "2i", 0.3756, 0.7689, 0.5399], ["C", "2i", 0.3858, 0.6533, 0.6271], ["C", "2i", 0.4087, 0.4098, 0.8151], ["C", "2i", 0.4436, 0.7467, 0.3975], ["C", "2i", 0.4656, 0.5114, 0.5732], ["C", "2i", 0.4784, 0.3911, 0.6616], ["Sb", "1a", 0, 0, 0], ["H", "2i", -0.0031, 0.3001, 0.7091], ["H", "2i", 0.0158, 0.1248, 0.5174], ["H", "2i", 0.1585, 0.4922, 0.1306], ["H", "2i", 0.23, 0.2455, 0.2174], ["H", "2i", 0.2399, 0.1462, 0.5628], ["H", "2i", 0.2732, 0.0859, 0.394], ["H", "2i", 0.2337, 0.4594, 0.8524], ["H", "2i", 0.3145, 0.8771, 0.5838], ["H", "2i", 0.3315, 0.673, 0.7374], ["H", "2i", 0.4371, 0.8377, 0.3298], ["H", "2i", 0.4464, 0.3061, 0.864], ["H", "2i", 0.488, 0.48, 0.8488], ["Cl", "2i", 0.0376, 0.747, 0.9927], ["Cl", "2i", 0.1125, 0.9716, 0.2055], ["Cl", "2i", 0.3678, 0.9612, 0.8647]], "relaxed_in": "r²SCAN+rVV10", "starting_structure": "a measured one from the Crystallography Open Database"}, "ground_state": {"method": "r²SCAN+rVV10", "program": "dft", "energy_above_hull_meV_per_atom": 93, "magnetic_order": "none"}, "notes_on_the_results": {"notes": ["At Sb the asymmetry is so near 1 that the quadrupole coupling and Vzz have no sign.", "By Löwdin's projections, Sb's valence shell holds 1.26 s and 2.16 p electrons, of which the p orbital along the axis of Vzz holds 0.72 electrons, and the two across it 0.72 each on average. These counts move charge from anions to cations, so they compare only between sites with like neighbours, and to about 0.03 electron. In our tests an imbalance of under 0.2 electron followed the gradient poorly. In a few test crystals an s electron was worth about −19 mm/s of shift, and a p electron +1.", "The remaining notes are on the crystal's structure and ground state.", "The ground state's Fermi level lies about 0.8 eV above a gap of about 0.5 eV, with 3 electrons between them for every 55 atoms, and about 0.3 eV below a gap of about 0.6 eV, with 1 hole between them for every 55 atoms."]}, "run_times": {"this_property": ["r²SCAN+rVV10 single point with electric field gradients, 2 runs (55 atoms): 27 s (96 k-points) and 41 s (196 k-points) on 16 vCPUs (AMD EPYC).", "r²SCAN+rVV10 single point (55 atoms, 168 k-points): 88 s on 16 vCPUs (AMD EPYC).", "Together these used 42 vCPU-minutes."]}}